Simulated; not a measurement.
{"reaction": "Co(CO)2(NO)(thf) → Co(CO)(NO)(thf) + CO", "what": "Loss of CO from dicarbonyl(nitrosyl)(tetrahydrofuran)cobalt as a neutral molecule, in the gas", "ligands": {"CO": "carbonyl", "NO": "nitrosyl", "thf": "tetrahydrofuran"}, "about": "Each species is calculated as one uncharged molecule in vacuum, in its lowest form found, whatever its form in a real solid, liquid or vapour. Molecules are chosen to fill series, and some have never been made.", "series": ["Loss of CO from Co(CO)2(NO)Z (Z neutral) as a neutral molecule, in the gas"], "method": {"program": "The DFT code, in Gaussian basis sets, with all electrons and scalar relativity (X2C).", "structures": "Shapes, conformers and spins were searched with the learned potential OrbMol-v2. The lowest few of each spin were then relaxed in PBE0-D3(BJ), which also gave the harmonic vibrations. That used x2c-TZVPPall on C and H, and the energies' basis on other atoms.", "energies": "Single points on those structures, each with a search for lower electronic states, in x2c-TZVPPall (quadruple zeta from K on) with added diffuse functions, and with no counterpoise correction. Open shells are unrestricted, and so is a singlet where that lowers it. Each species has the spin that is lowest in ωB97M-V, which is the main method. ωB97M(2) is a double hybrid. Its second-order term can fail badly for a partly filled d shell, above all in the first row.", "thermal_terms": "An ideal gas at 1 bar, of rigid rotors with PBE0-D3(BJ)'s unscaled harmonic vibrations. The entropy of modes under about 100 cm⁻¹ is damped by Grimme's formula. Only one conformer counts, so entropies and free energies of floppy molecules are rough. All the methods share these terms, and the spin–orbit shift.", "charges_and_bond_orders": "Intrinsic charges and spin populations come from the DFT code's own form of intrinsic atomic orbitals, and bond orders are Wiberg–Mayer indices in similar orbitals.", "spin_orbit_coupling": "Only degenerate radicals' first-order lowering is counted, from their PBE0 orbitals, or for a free atom from the DFT code's built-in PBE atom."}, "check_against_measurements": "On 25 measured binding enthalpies of neutral ligands (mostly CO on transition metals, and amines and ethers on group 13), ωB97M-V is off by a mean of 13 kJ/mol (12%), and misses the marks that were set beforehand. Its changes between like molecules are 52% off, and 23 of the 27 clear ones have the right sign. The other methods' mean errors are PBE0-D3(BJ) 14% (a miss), r²SCAN-D4 17% (a miss), ωB97M(2) 27% (a miss), CCSD(T) 9.9% on 18. CCSD(T)'s leaves out 2 cases with a free Cu atom or opposed spins, withheld by a rule made after this check showed that such values can be far off.", "check_of_the_search": "Of 139 random reactions that were searched again, with 2.5 times the effort and other random starts, 0 of 263 species and 2 of 32 saddles came out over 4 kJ/mol lower. The largest fall in a barrier was 41 kJ/mol (13%). The reaction enthalpies moved by a mean of 0.1 kJ/mol (0.04%). That leaves out 1 whose repeat hadn't ended.", "doubts": ["Some of these results are doubtful; see the notes after them."], "products_less_reactants": {"enthalpy_at_298_K_kJ_per_mol": {"ωB97M-V": 91.5, "PBE0-D3(BJ)": 115.7, "r²SCAN-D4": 155.1, "ωB97M(2)": 165.4}, "agreement": "The 4 values agree on its sign. They span 74 kJ/mol, or 81% of ωB97M-V's.", "no_value": {"CCSD(T)": "A species has opposed spins, which this run wasn't set up to hold."}, "its_parts_kJ_per_mol": {"ωB97M-V electronic energy": 97.9, "spin–orbit shift": 0.0, "PBE0-D3(BJ) zero-point energy": -8.5, "heating to 298 K": 2.1}, "PBE0-D3(BJ)_entropy_at_298_K_J_per_mol_K": 148, "ωB97M-V_Gibbs_energy_at_1_bar_kJ_per_mol": {"298 K": 47, "500 K": 16, "700 K": -16}, "D3(BJ)_dispersion's_part_of_PBE0's_value_kJ_per_mol": 9.1}, "the_broken_bond_in_PBE0-D3(BJ)": {"ligand": "CO", "distances_Å": {"Co–C": 1.803}, "bond_order": 0.76, "relaxed_force_constant_N_per_m": 230, "ligand's_intrinsic_charge_e": -0.21, "ligand's_Bader_charge_e": -0.21, "electronic_energy_to_part_the_unrelaxed_fragments_kJ_per_mol": 170, "their_relaxation_afterwards_kJ_per_mol": {"the rest": -47, "the ligand": -1}}, "ceilings_on_the_rate": {"method": "A rough ceiling, as no path was searched: the equilibrium constant, times the rate at which the two products would rejoin if every collision of hard spheres 5 Å across did so, and at most kT/h. A barrier to rejoining, a change of spin or the need to line up makes the real rate lower, perhaps by powers of ten. It's the forward rate alone, in the high-pressure limit, so a small molecule at a reactor's pressure can be far slower, and a surface far faster. The rates aren't checked against measurements, and an error of 10 kJ/mol changes one 8-fold at 300 °C. The methods share their entropies, whose error can be tenfold too, and isn't in the spread.", "200 °C": {"log10_of_the_rate_per_s": {"ωB97M-V": 7.7, "PBE0-D3(BJ)": 5.0, "r²SCAN-D4": 0.7, "ωB97M(2)": -0.5}, "spread_across_methods_in_powers_of_ten": 8.2, "in_ωB97M-V": {"set_by": "the products' parting", "ΔH_kJ_per_mol": 90, "log10_of_the_prefactor_of_exp(−ΔH/RT)_per_s": 17.7}}, "300 °C": {"log10_of_the_rate_per_s": {"ωB97M-V": 9.5, "PBE0-D3(BJ)": 7.3, "r²SCAN-D4": 3.7, "ωB97M(2)": 2.7}, "spread_across_methods_in_powers_of_ten": 6.7, "in_ωB97M-V": {"set_by": "the products' parting", "ΔH_kJ_per_mol": 89, "log10_of_the_prefactor_of_exp(−ΔH/RT)_per_s": 17.6}}, "400 °C": {"log10_of_the_rate_per_s": {"ωB97M-V": 10.7, "PBE0-D3(BJ)": 8.8, "r²SCAN-D4": 5.8, "ωB97M(2)": 5.0}, "spread_across_methods_in_powers_of_ten": 5.7, "in_ωB97M-V": {"set_by": "the products' parting", "ΔH_kJ_per_mol": 88, "log10_of_the_prefactor_of_exp(−ΔH/RT)_per_s": 17.6}}}, "species": [{"species": "Co(CO)2(NO)(thf)", "name": "dicarbonyl(nitrosyl)(tetrahydrofuran)cobalt", "formula": "C6H8CoNO4", "spin": "singlet", "⟨S²⟩_in_ωB97M-V": 1.055, "starts_relaxed": {"by the learned potential": 24, "by DFT, until clearly higher": 3}, "in_PBE0-D3(BJ)": {"bonds_to_the_centre": [{"ligand": "CO", "count": 2, "distances_Å": {"Co–C": 1.799}, "bond_order": 0.77, "relaxed_force_constant_N_per_m": 233, "ligand's_intrinsic_charge_e": -0.22}, {"ligand": "NO", "count": 1, "distances_Å": {"Co–N": 1.691}, "bond_order": 0.9, "relaxed_force_constant_N_per_m": 292, "ligand's_intrinsic_charge_e": -0.41}, {"ligand": "thf", "count": 1, "distances_Å": {"Co–O": 2.108}, "bond_order": 0.14, "relaxed_force_constant_N_per_m": 76, "ligand's_intrinsic_charge_e": 0.09}], "angles_degrees": {"C–Co–C": [103], "C–Co–N": [119], "C–Co–O": [101], "N–Co–O": [111]}, "centre's_charge_e": {"intrinsic": 0.75, "Bader": 0.82}, "centre's_intrinsic_spin_population": 1.37, "dipole_moment_D": 5.54, "highest_filled_level_eV": -5.86, "orbital_gap_eV": 4.27, "zero_point_energy_kJ_per_mol": 374.0, "entropy_at_298_K_J_per_mol_K": 506, "strongest_harmonic_infrared_bands_[cm⁻¹,km/mol]": [[953, 71], [1112, 46], [1852, 990], [2086, 1161], [2144, 509]], "atoms_Å": "Co 0.000 0.000 0.000; C -1.532 -0.824 -0.458; O -2.470 -1.429 -0.689; C 1.213 -0.769 -1.090; O 1.976 -1.338 -1.715; N 0.362 0.192 1.641; O 0.597 0.233 2.785; C -1.058 4.025 -1.219; C -0.761 3.447 -2.614; C -0.435 1.976 -2.348; O -0.238 1.873 -0.938; C -1.150 2.793 -0.339; H -1.973 4.615 -1.192; H -0.238 4.661 -0.885; H 0.076 3.962 -3.082; H -1.617 3.536 -3.282; H 0.477 1.624 -2.827; H -1.262 1.320 -2.641; H -2.158 2.360 -0.346; H -0.835 2.941 0.692"}}, {"species": "Co(CO)(NO)(thf)", "name": "carbonyl(nitrosyl)(tetrahydrofuran)cobalt", "formula": "C5H8CoNO3", "spin": "singlet", "⟨S²⟩_in_ωB97M-V": 1.294, "starts_relaxed": {"by the learned potential": 24, "by DFT, until clearly higher": 1}, "in_PBE0-D3(BJ)": {"bonds_to_the_centre": [{"ligand": "CO", "count": 1, "distances_Å": {"Co–C": 1.759}, "bond_order": 0.97, "relaxed_force_constant_N_per_m": 291, "ligand's_intrinsic_charge_e": -0.28}, {"ligand": "NO", "count": 1, "distances_Å": {"Co–N": 1.691}, "bond_order": 0.92, "relaxed_force_constant_N_per_m": 286, "ligand's_intrinsic_charge_e": -0.48}, {"ligand": "thf", "count": 1, "distances_Å": {"Co–O": 1.999}, "bond_order": 0.19, "relaxed_force_constant_N_per_m": 110, "ligand's_intrinsic_charge_e": 0.1}], "angles_degrees": {"C–Co–N": [123], "C–Co–O": [109], "N–Co–O": [128]}, "centre's_charge_e": {"intrinsic": 0.65, "Bader": 0.78}, "centre's_intrinsic_spin_population": 1.58, "dipole_moment_D": 7.83, "highest_filled_level_eV": -5.27, "orbital_gap_eV": 3.94, "zero_point_energy_kJ_per_mol": 352.1, "entropy_at_298_K_J_per_mol_K": 457, "strongest_harmonic_infrared_bands_[cm⁻¹,km/mol]": [[920, 107], [1089, 55], [1824, 767], [2086, 917], [3066, 40]], "atoms_Å": "Co 0.000 0.000 0.000; C -1.370 -0.277 -1.068; O -2.331 -0.364 -1.686; N -0.046 1.070 1.308; O -0.245 1.850 2.168; C 3.777 -1.732 -0.959; C 2.876 -2.731 -1.678; C 1.571 -1.969 -1.781; O 1.540 -1.112 -0.621; C 2.824 -1.113 0.040; H 4.143 -0.976 -1.656; H 4.635 -2.197 -0.476; H 3.256 -3.028 -2.655; H 2.747 -3.631 -1.073; H 0.683 -2.598 -1.756; H 1.534 -1.334 -2.669; H 3.058 -0.085 0.310; H 2.738 -1.712 0.950"}}, {"species": "CO", "name": "carbon monoxide", "formula": "CO", "smiles": "[C-]#[O+]", "spin": "singlet"}], "notes_on_the_results": {"doubts": ["Without the double hybrid the functionals' values of the reaction energy still span 64 kJ/mol, and no CCSD(T) decides between them.", "In ωB97M-V, Co(CO)2(NO)(thf) is a mixture of spins (⟨S²⟩ is 1.06, against 0.00 for a pure singlet), and its energy isn't corrected for that.", "The DFT code warned of Co(CO)2(NO)(thf) in r²SCAN-D4 (changed spin), so that method's value is less sure.", "In ωB97M-V, Co(CO)(NO)(thf) is a mixture of spins (⟨S²⟩ is 1.29, against 0.00 for a pure singlet), and its energy isn't corrected for that."]}, "run_times": ["search over shapes, conformers and spins, with the learned potential OrbMol-v2, 3 runs (2 to 20 atoms): 11 to 192 s each on 4 vCPUs (AMD EPYC, Intel Xeon).", "PBE0-D3(BJ) relaxations and vibrations, in the DFT code, 2 runs (18 to 20 atoms): 666 to 2,769 s each on 8 vCPUs (AMD EPYC).", "single points in four functionals, with PBE0's charges and bond orders, in the DFT code, 2 runs (18 to 20 atoms): 700 to 751 s each on 8 vCPUs (AMD EPYC).", "PBE0-D3(BJ) relaxations and vibrations, in the DFT code (2 atoms): 6 s on 4 vCPUs (AMD EPYC).", "single points in four functionals, with PBE0's charges and bond orders, in the DFT code (2 atoms): 9 s on 4 vCPUs (AMD EPYC).", "CCSD(T) in a triple-zeta basis, and MP2 in a quadruple-zeta one, in the DFT code (20 atoms): 89 s on one H200.", "CCSD(T) in a triple-zeta basis, and MP2 in a quadruple-zeta one, in the DFT code (20 atoms): 77 s on one H100.", "CCSD(T) in a triple-zeta basis, and MP2 in a quadruple-zeta one, in the DFT code (18 atoms): 1,477 s on 32 vCPUs (AMD EPYC).", "CCSD(T) in a triple-zeta basis, and MP2 in a quadruple-zeta one, in the DFT code (2 atoms): 3 s on 4 vCPUs (AMD EPYC).", "PBE0-D3(BJ) single points of the two unrelaxed fragments, in the DFT code (18 atoms): 100 s on 8 vCPUs (AMD EPYC)."]}